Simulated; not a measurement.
{"formula": "Ag2CdCl4", "space_group": "I-42m", "property": "band gap", "method": {"name": "HSE06, without phonons or spin–orbit coupling, but for the values that name the coupling", "program": "dft", "known_error": "In our tests on 80 compounds of Cu or Ag, HSE06 missed the measured gap by 0.35 eV on average, and was usually too narrow."}, "structure": {"cell": {"a": 5.414, "c": 12.485}, "sites": [["Ag", "4d", 0, 0.5, 0.25], ["Cd", "2a", 0, 0, 0], ["Cl", "8i", 0.2675, 0.2675, 0.1124]], "relaxed_in": "r²SCAN+rVV10", "starting_structure": "a calculated one, made by putting other elements into a structure from the Materials Project or the Crystallography Open Database and relaxing it with the learned potential PET-OMat"}, "values": {"band_gap_eV": 3.23, "gap_type": "direct", "valence_top_at": "Γ", "conduction_bottom_at": "Γ", "least_direct_gap_eV": 3.23, "band_gap_with_spin_orbit_eV": 3.18}, "ground_state": {"method": "r²SCAN+rVV10", "program": "dft", "energy_above_hull_meV_per_atom": 101, "band_gap_eV": 2.15, "magnetic_order": "none"}, "notes_on_the_results": {"notes": ["The gap with spin–orbit coupling is HSE06's, less the 0.05 eV that the coupling takes from the gap in r²SCAN on this structure."]}, "run_times": {"this_property": ["HSE06 single point with band energies (7 atoms, 75 k-points, bands at 4 k-points): 23 s on 16 vCPUs (Intel Xeon).", "r²SCAN single point, 2 runs (7 atoms): 7 s (75 k-points) and 11 s (200 k-points) on 4 vCPUs (Intel Xeon).", "r²SCAN single point with band energies, 2 runs (7 atoms, 75 k-points): 7 s (bands at 3 k-points) and 12 s (bands at 38 k-points) on 4 vCPUs (Intel Xeon).", "r²SCAN+SOC single point with band energies (7 atoms, 75 k-points, with a search for the band edges over many further k-points): 22 s on 16 vCPUs (Intel Xeon).", "Together these used 14 vCPU-minutes.", "Of these, the runs added for a study of the band edges with spin–orbit coupling (methods run: r²SCAN, r²SCAN+SOC) used 8.3 vCPU-minutes.", "A calculation may also rest on runs that weren't added for it."]}}